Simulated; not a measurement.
{"material": "amorphous Si₆₂Al₃₈ oxide", "nominal_atomic_percent": {"Al": 13.52, "O": 64.41, "Si": 22.06}, "how_its_cells_were_made": "The learned potential PET-MAD-S 1.6 cooled 6 melts of about 103 atoms (starting temperature 3800 to 4400 K) at 83 to 96 K/ps, with its pressure corrected to DFT's, to 45% of their starting temperature, and then to 300 K in a few ps. VASP, in r²SCAN+rVV10 without spin, then relaxed each glass's atoms and volume at 0 K. Springs kept the hot anions from pairing. So fast a quench leaves more disorder than a real glass has, and the composition may really crystallise or unmix.", "cell": "Number 3 of 6. One cell's values scatter about the glass's.", "atoms_in_the_cell": {"Al": 14, "O": 67, "Si": 23}, "structure": {"method": "A learned potential's quench, last relaxed in r²SCAN+rVV10 by our DFT code.", "cubic_cell_side_angstrom": 11.364, "positions_angstrom": {"Al": [[0.73, 4.82, 4.75], [0.33, 7.46, 5.33], [11.34, 9.82, 11.05], [7.04, 3.53, 6.91], [8.93, 7.98, 11.03], [8.88, 8.98, 4.75], [5.73, 7.91, 9.4], [9.84, 10.15, 7.44], [2.13, 6.7, 7.32], [0.88, 1.84, 6.06], [9.73, 1.84, 2.18], [0.19, 4.72, 7.39], [7.17, 3.23, 10.2], [5.8, 9.25, 6.15]], "O": [[6.1, 3.6, 3.27], [1.9, 4.05, 3.77], [3.97, 3.55, 5.31], [1.97, 8.87, 10.8], [2.18, 1.68, 4.95], [7.93, 5.41, 3.61], [6.35, 10.83, 6.11], [1.74, 6.16, 11.0], [2.17, 10.7, 6.16], [0.88, 0.95, 7.78], [8.62, 9.67, 3.23], [1.56, 7.84, 1.68], [10.74, 10.22, 1.28], [1.36, 3.62, 10.63], [0.8, 3.56, 6.3], [8.1, 1.05, 4.9], [4.2, 9.01, 5.64], [2.56, 10.38, 8.71], [9.08, 3.04, 3.18], [1.2, 6.7, 3.97], [9.01, 6.66, 0.83], [10.11, 7.9, 5.15], [6.38, 1.99, 6.68], [10.4, 4.85, 4.49], [8.49, 0.54, 1.44], [8.17, 3.9, 5.67], [2.75, 7.69, 8.6], [5.83, 8.54, 1.64], [5.54, 3.52, 9.82], [9.68, 0.28, 8.31], [10.84, 2.3, 0.93], [4.52, 9.04, 9.88], [6.22, 8.36, 7.71], [7.42, 1.6, 10.67], [5.59, 5.59, 4.91], [5.66, 1.15, 4.21], [7.37, 8.37, 5.58], [10.36, 8.61, 10.36], [8.39, 9.37, 0.85], [3.43, 4.75, 9.37], [0.66, 6.01, 6.28], [7.87, 4.23, 0.06], [10.05, 0.38, 3.23], [5.72, 6.01, 2.26], [0.16, 9.77, 7.62], [7.74, 3.96, 8.55], [5.41, 4.49, 7.33], [10.74, 2.37, 9.62], [10.01, 4.81, 7.95], [6.31, 10.78, 0.33], [3.8, 2.4, 2.93], [6.04, 1.63, 1.61], [2.07, 9.18, 3.95], [10.42, 4.61, 11.08], [0.26, 11.27, 10.14], [7.05, 8.32, 10.57], [9.51, 10.42, 5.66], [10.69, 1.37, 5.55], [3.41, 5.91, 6.48], [1.75, 8.15, 6.21], [3.89, 7.2, 0.56], [1.26, 5.45, 8.56], [5.61, 6.21, 9.34], [3.75, 7.43, 3.11], [7.9, 6.32, 7.33], [8.71, 6.16, 9.82], [8.84, 8.79, 7.8]], "Si": [[9.6, 0.51, 4.83], [9.31, 10.43, 1.98], [2.16, 7.74, 3.18], [7.03, 0.84, 0.63], [6.35, 5.16, 3.51], [2.65, 9.32, 5.47], [2.31, 7.48, 0.31], [1.96, 4.96, 9.95], [2.92, 2.89, 4.22], [1.44, 10.71, 7.61], [5.0, 4.77, 9.02], [2.99, 9.01, 9.44], [8.63, 5.35, 8.41], [4.52, 4.92, 5.95], [5.4, 2.18, 3.0], [7.72, 7.89, 7.14], [10.97, 0.88, 9.05], [4.83, 7.28, 1.9], [9.0, 5.34, 11.3], [8.93, 4.26, 4.27], [6.6, 0.92, 5.51], [6.78, 9.27, 0.55], [11.18, 3.18, 10.99]]}}, "density": {"method": "The volume that VASP's r²SCAN+rVV10 gave after the learned potential's quench.", "known_error": "It was 4% from the measured density (root mean square) in 45 oxide glasses and dense films.", "g_per_cm3": 2.37}, "thermal_conductivity": {"method": "Calculated by the harmonic theory of Allen and Feldman, in r²SCAN+rVV10 without spin, by our plane-wave PAW DFT code. That relaxed the cell's atoms again at its volume, to 0.003 eV/Å, and found its force constants by perturbation theory, at 500 eV and Γ. They were interpolated to 4×4×4 wavevectors, with the long-ranged forces of the Born charges. A mode's diffusivity sums its couplings to the others by the heat flux, and we gave that sum's delta function a Gaussian's standard deviation of 1.4 meV, which is four spacings of the lower half of the modes. The modes have Bose–Einstein statistics, and the structure is frozen at every temperature. Anharmonicity, the long free paths of sound waves, any electrons' heat and a film's interfaces are left out.", "known_error": "It usually reads low, and it failed its check on films. For about 55 bulk oxide glasses at room temperature, it gave a median 0.8 of the measured value, and 0.65 to 1.1 for eight in ten. About a quarter of those were measured as diffusivities, which we multiplied by our own heat capacities. For 19 oxide and nitride films the median was 0.8 too, but that range was 0.5 to 1.6, and it predicted the changes between one laboratory's films no better than assuming none. In–Zn and In–Ga–Zn oxides read 0.45 to 0.75, and no oxide of Hf or Zr could be checked. Other temperatures are nearly unchecked, and the cold values can be much lower still, as Si₃N₄'s was at 100 K.", "at_300_k_w_per_m_k": 0.913, "along_x_y_and_z_at_300_k_w_per_m_k": [0.932, 0.938, 0.867], "by_temperature_w_per_m_k": {"100 K": 0.442, "150 K": 0.623, "200 K": 0.75, "250 K": 0.843, "300 K": 0.913, "400 K": 1.01, "500 K": 1.07, "600 K": 1.1}}, "dielectric_response": {"method": "Perturbation theory in r²SCAN+rVV10 by our DFT code, on a shifted 2×2×2 mesh, with the ions' part from the harmonic modes at Γ. One soft mode can dominate that part in a cell.", "known_error": "These weren't themselves checked against measurements. In 356 oxide cells both constants were a median 2% above those of a method in VASP, whose static constant erred by about 25% against measured oxides. That one was 1.6 to 1.8 times too high for five of nine films with much La or Zr, and only 0.4 to 0.6 of the four highest measured constants, those of Nb₂O₅, SrTa₂O₆, LaLuO₃ and a bismuth borate.", "electronic_dielectric_constant": 2.27, "static_dielectric_constant": 5.09, "mean_born_charges_e": {"Al": 2.67, "O": -1.64, "Si": 3.16}}, "run_times": ["r²SCAN+rVV10 relaxation, perturbation theory with a field and Allen–Feldman sums in our DFT code (104 atoms): 438 s on 16 vCPUs (AMD EPYC)."]}